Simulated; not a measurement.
{"material": "Au(001) on PdSi(011) (MnP structure)", "family": "metal films on silicides and a germanide", "design": {"metal": "Au(001)", "substrate": "PdSi(011)"}, "interface": "Au(001) on PdSi(011) (MnP structure)", "metal_structure": "fcc", "model": "A clean film on a clean face, at 0 K. It is strained to a common cell with at least six of its atoms to a layer, and never to a smaller one or a multiple of that, even where the two lattices match, so it usually meets the face at many different sites. The work of adhesion is the work to part them, or twice the metal's surface energy if that is less. The contact angle follows from it by the Young–Dupré equation.", "method": "r²SCAN+rVV10 with PAW at 450 eV, in the DFT code. The learned potential PET-MAD searched for the face's reconstruction and the film's placing, and DFT relaxed the lowest that it found, with the ceramic's lower half held and the film's outer layers rigid. There is no dipole correction. Each material's crystal and surface energy, and an insulator's band edges, were calculated once beforehand, and aren't among this design's timed runs.", "check_against_measurements": {"summary": "No measurement of wetting was found for these crystals, so the values are unchecked. On insulating oxides and halides, the same method's changes were 0.73 J/m² off, against 0.84 for predicting none.", "properties": {}}, "work_of_adhesion_J_per_m2": 2.51, "work_to_part_J_per_m2": 2.51, "work_to_part_before_sides_relax_J_per_m2": 2.63, "work_to_part_by_PET_MAD_J_per_m2": 1.92, "given_back_as_sides_relax_J_per_m2": {"film": 0.08, "ceramic": 0.05}, "contact_angle_degrees": 37, "metal_surface_energy_J_per_m2": 1.39, "ceramic_surface_energy_mean_of_both_faces_J_per_m2": 1.44, "first_layer_above_highest_ceramic_atom_angstrom": 1.62, "first_layer_to_nearest_ceramic_atom": {"Au–Si": {"least_angstrom": 2.37, "mean_angstrom": 2.56, "film_atoms": 14, "film_atoms_near_the_least": 12, "near_means_within_angstrom": 0.35}, "Au–Pd": {"least_angstrom": 2.75, "mean_angstrom": 2.93, "film_atoms": 14, "film_atoms_near_the_least": 13, "near_means_within_angstrom": 0.35}}, "in_the_top_angstrom_of_a_cell_of_the_bare_face": "2 Si and 2 Pd", "area_angstrom2": 117.5, "film_principal_strains": [0.025, -0.0259], "angle_as_laid_between_film_shortest_in_plane_bond_and_face_shortest_repeat_degrees": 32.2, "k_mesh": [3, 2, 1], "crystals": ["PdSi is indexed in Pnma, with a = 5.577 Å, b = 3.423 Å, c = 6.132 Å, as DFT relaxed it. It started from the Crystallography Open Database's entry 1527349, which PET-MAD relaxed first."], "structure_relaxed_by_PET_MAD": {"cell_angstrom": [[5.577, 7.023, 0.0], [-11.154, 7.023, 0.0], [0.0, 0.0, 26.72]], "elements": ["Si", "Si", "Si", "Si", "Si", "Si", "Pd", "Pd", "Pd", "Pd", "Pd", "Pd", "Pd", "Pd", "Pd", "Pd", "Pd", "Pd", "Si", "Si", "Si", "Si", "Si", "Si", "Si", "Si", "Si", "Si", "Si", "Si", "Pd", "Pd", "Pd", "Pd", "Pd", "Pd", "Pd", "Pd", "Pd", "Pd", "Pd", "Pd", "Si", "Si", "Si", "Si", "Si", "Si", "Si", "Si", "Si", "Si", "Si", "Si", "Pd", "Pd", "Pd", "Pd", "Pd", "Pd", "Pd", "Pd", "Pd", "Pd", "Pd", "Pd", "Si", "Si", "Si", "Si", "Si", "Si", "Au", "Au", "Au", "Au", "Au", "Au", "Au", "Au", "Au", "Au", "Au", "Au", "Au", "Au", "Au", "Au", "Au", "Au", "Au", "Au", "Au", "Au", "Au", "Au", "Au", "Au", "Au", "Au", "Au", "Au", "Au", "Au", "Au", "Au", "Au", "Au", "Au", "Au", "Au", "Au", "Au", "Au", "Au", "Au", "Au", "Au", "Au", "Au", "Au", "Au", "Au", "Au", "Au", "Au", "Au", "Au"], "positions_angstrom": [[-6.519, 6.199, 5.5], [4.635, 6.199, 5.5], [-0.942, 6.199, 5.5], [-1.846, 9.711, 5.5], [-7.422, 9.711, 5.5], [-1.846, 2.688, 5.5], [-5.58, 8.316, 6.296], [-0.004, 1.294, 6.296], [-0.004, 8.316, 6.296], [-2.784, 11.828, 6.297], [2.793, 4.805, 6.297], [-2.784, 4.805, 6.297], [-5.639, 4.104, 6.508], [-5.639, 11.127, 6.508], [-0.062, 4.104, 6.508], [-2.726, 7.616, 6.507], [-8.302, 7.616, 6.507], [2.851, 7.616, 6.507], [-4.585, 13.223, 7.184], [0.992, 6.2, 7.184], [-4.585, 6.2, 7.184], [-3.779, 9.712, 7.184], [1.798, 2.689, 7.184], [-3.779, 2.689, 7.184], [-1.004, 7.652, 8.362], [-6.581, 7.652, 8.362], [4.572, 7.652, 8.362], [-1.784, 11.164, 8.362], [-7.361, 11.164, 8.362], [-1.784, 4.141, 8.362], [-5.557, 9.756, 9.105], [0.02, 2.733, 9.105], [0.02, 9.756, 9.105], [-8.385, 6.244, 9.105], [2.768, 6.244, 9.105], [-2.808, 6.244, 9.105], [-5.58, 5.619, 9.45], [-5.592, 12.644, 9.44], [-0.019, 5.619, 9.464], [-2.779, 9.131, 9.426], [-8.355, 9.134, 9.423], [-2.77, 2.117, 9.431], [-4.579, 7.713, 10.204], [-10.161, 7.722, 10.201], [1.003, 7.722, 10.162], [-3.782, 11.226, 10.223], [1.782, 4.194, 10.258], [-3.768, 4.191, 10.296], [-0.985, 9.265, 11.323], [-6.57, 9.263, 11.328], [-0.998, 2.246, 11.351], [-7.398, 5.746, 11.347], [3.729, 5.738, 11.345], [-1.857, 5.7, 11.381], [-5.538, 11.378, 12.056], [0.049, 4.304, 12.094], [-5.53, 4.333, 12.078], [-2.849, 7.854, 12.05], [-8.424, 7.861, 12.043], [2.711, 7.85, 12.037], [-0.026, 7.143, 12.216], [-5.6, 7.151, 12.309], [-0.044, 0.134, 12.278], [-2.77, 10.654, 12.33], [2.794, 3.646, 12.372], [-2.796, 3.624, 12.478], [-4.664, 9.306, 13.079], [0.98, 2.238, 13.271], [0.808, 9.224, 13.226], [-3.762, 12.833, 13.075], [1.831, 5.865, 13.201], [-3.774, 5.817, 13.21], [-2.962, 11.782, 15.045], [-4.663, 14.37, 14.965], [4.873, 10.003, 14.876], [2.563, 8.488, 14.864], [0.843, 11.033, 14.953], [-0.727, 13.46, 14.954], [-2.262, 15.89, 14.738], [-3.796, 18.359, 15.072], [3.389, 12.396, 14.999], [1.761, 14.875, 14.899], [-0.01, 17.538, 14.952], [-7.118, 13.008, 14.574], [5.756, 13.889, 14.99], [-1.397, 9.303, 14.612], [-3.442, 9.85, 17.041], [-5.085, 12.432, 17.05], [-6.659, 14.918, 16.995], [2.157, 6.407, 17.081], [0.523, 8.92, 17.058], [-1.062, 11.379, 17.09], [-2.663, 13.921, 17.064], [-4.248, 16.394, 17.094], [2.928, 10.38, 17.072], [1.311, 12.938, 17.112], [-0.299, 15.456, 17.026], [-1.854, 17.931, 17.084], [5.315, 11.922, 17.104], [3.727, 14.448, 17.037], [-3.055, 11.913, 19.17], [-4.649, 14.421, 19.17], [4.912, 9.906, 19.17], [2.522, 8.401, 19.17], [0.928, 10.909, 19.17], [-0.665, 13.418, 19.17], [-2.259, 15.926, 19.17], [-3.852, 18.434, 19.17], [3.318, 12.414, 19.17], [1.725, 14.922, 19.17], [0.131, 17.43, 19.17], [-7.039, 12.916, 19.17], [5.708, 13.919, 19.17], [-1.462, 9.404, 19.17], [-3.454, 9.906, 21.22], [-5.047, 12.414, 21.22], [-6.64, 14.922, 21.22], [2.123, 6.395, 21.22], [0.53, 8.903, 21.22], [-1.064, 11.411, 21.22], [-2.657, 13.919, 21.22], [-4.25, 16.427, 21.22], [2.92, 10.408, 21.22], [1.326, 12.916, 21.22], [-0.267, 15.424, 21.22], [-1.86, 17.932, 21.22], [5.31, 11.912, 21.22], [3.716, 14.421, 21.22]]}, "structure_relaxed_by_DFT": {"cell_angstrom": [[5.577, 7.023, 0.0], [-11.154, 7.023, 0.0], [0.0, 0.0, 26.72]], "elements": ["Si", "Si", "Si", "Si", "Si", "Si", "Pd", "Pd", "Pd", "Pd", "Pd", "Pd", "Pd", "Pd", "Pd", "Pd", "Pd", "Pd", "Si", "Si", "Si", "Si", "Si", "Si", "Si", "Si", "Si", "Si", "Si", "Si", "Pd", "Pd", "Pd", "Pd", "Pd", "Pd", "Pd", "Pd", "Pd", "Pd", "Pd", "Pd", "Si", "Si", "Si", "Si", "Si", "Si", "Si", "Si", "Si", "Si", "Si", "Si", "Pd", "Pd", "Pd", "Pd", "Pd", "Pd", "Pd", "Pd", "Pd", "Pd", "Pd", "Pd", "Si", "Si", "Si", "Si", "Si", "Si", "Au", "Au", "Au", "Au", "Au", "Au", "Au", "Au", "Au", "Au", "Au", "Au", "Au", "Au", "Au", "Au", "Au", "Au", "Au", "Au", "Au", "Au", "Au", "Au", "Au", "Au", "Au", "Au", "Au", "Au", "Au", "Au", "Au", "Au", "Au", "Au", "Au", "Au", "Au", "Au", "Au", "Au", "Au", "Au", "Au", "Au", "Au", "Au", "Au", "Au", "Au", "Au", "Au", "Au", "Au", "Au"], "positions_angstrom": [[-6.519, 6.199, 5.5], [4.635, 6.199, 5.5], [-0.942, 6.199, 5.5], [-1.846, 9.711, 5.5], [-7.422, 9.711, 5.5], [-1.846, 2.688, 5.5], [-5.58, 8.316, 6.296], [-0.004, 1.294, 6.296], [-0.004, 8.316, 6.296], [-2.784, 11.828, 6.297], [2.793, 4.805, 6.297], [-2.784, 4.805, 6.297], [-5.639, 4.104, 6.508], [-5.639, 11.127, 6.508], [-0.062, 4.104, 6.508], [-2.726, 7.616, 6.507], [-8.302, 7.616, 6.507], [2.851, 7.616, 6.507], [-4.585, 13.223, 7.184], [0.992, 6.2, 7.184], [-4.585, 6.2, 7.184], [-3.779, 9.712, 7.184], [1.798, 2.689, 7.184], [-3.779, 2.689, 7.184], [-1.004, 7.652, 8.362], [-6.581, 7.652, 8.362], [4.572, 7.652, 8.362], [-1.784, 11.164, 8.362], [-7.361, 11.164, 8.362], [-1.784, 4.141, 8.362], [-5.557, 9.756, 9.105], [0.02, 2.733, 9.105], [0.02, 9.756, 9.105], [-8.385, 6.244, 9.105], [2.768, 6.244, 9.105], [-2.808, 6.244, 9.105], [-5.592, 5.616, 9.424], [-5.602, 12.646, 9.421], [-0.03, 5.614, 9.444], [-2.773, 9.135, 9.426], [-8.353, 9.136, 9.414], [-2.769, 2.119, 9.418], [-4.559, 7.705, 10.2], [-10.155, 7.72, 10.203], [1.01, 7.716, 10.166], [-3.798, 11.228, 10.218], [1.76, 4.196, 10.252], [-3.787, 4.196, 10.27], [-0.99, 9.265, 11.341], [-6.573, 9.272, 11.338], [-0.996, 2.256, 11.371], [-7.382, 5.753, 11.355], [3.741, 5.752, 11.362], [-1.842, 5.714, 11.395], [-5.527, 11.389, 12.062], [0.057, 4.318, 12.139], [-5.517, 4.351, 12.084], [-2.849, 7.854, 12.09], [-8.418, 7.852, 12.058], [2.704, 7.858, 12.054], [-0.042, 7.155, 12.218], [-5.61, 7.186, 12.292], [-0.057, 0.154, 12.278], [-2.744, 10.665, 12.308], [2.814, 3.646, 12.332], [-2.779, 3.636, 12.406], [-4.641, 9.332, 13.074], [1.013, 2.244, 13.242], [0.822, 9.238, 13.201], [-3.772, 12.83, 13.061], [1.836, 5.862, 13.158], [-3.796, 5.812, 13.183], [-2.955, 11.768, 15.016], [-4.705, 14.36, 14.933], [4.854, 10.042, 14.773], [2.546, 8.533, 14.86], [0.813, 11.109, 14.88], [-0.745, 13.519, 14.902], [-2.293, 15.89, 14.727], [-3.792, 18.353, 15.02], [3.392, 12.422, 14.948], [1.778, 14.911, 14.868], [-0.071, 17.587, 14.893], [-7.166, 13.054, 14.644], [5.755, 13.907, 14.949], [-1.376, 9.327, 14.633], [-3.447, 9.854, 16.959], [-5.078, 12.423, 16.976], [-6.658, 14.935, 16.917], [2.149, 6.427, 16.983], [0.521, 8.944, 16.948], [-1.055, 11.385, 17.018], [-2.669, 13.936, 16.963], [-4.262, 16.396, 16.983], [2.917, 10.411, 16.969], [1.303, 12.962, 17.006], [-0.296, 15.478, 16.926], [-1.87, 17.943, 17.022], [5.323, 11.917, 17.002], [3.726, 14.455, 16.963], [-3.056, 11.915, 19.02], [-4.65, 14.423, 19.02], [4.91, 9.908, 19.02], [2.52, 8.403, 19.02], [0.927, 10.912, 19.02], [-0.666, 13.42, 19.02], [-2.26, 15.928, 19.02], [-3.853, 18.436, 19.02], [3.317, 12.416, 19.02], [1.724, 14.924, 19.02], [0.13, 17.433, 19.02], [-7.04, 12.918, 19.02], [5.707, 13.921, 19.02], [-1.463, 9.407, 19.02], [-3.455, 9.908, 21.07], [-5.048, 12.416, 21.07], [-6.642, 14.924, 21.07], [2.122, 6.397, 21.07], [0.529, 8.905, 21.07], [-1.065, 11.413, 21.07], [-2.658, 13.921, 21.07], [-4.251, 16.429, 21.07], [2.919, 10.41, 21.07], [1.325, 12.918, 21.07], [-0.268, 15.426, 21.07], [-1.861, 17.934, 21.07], [5.309, 11.915, 21.07], [3.716, 14.423, 21.07]]}, "run_times": ["search of a film's placings with PET-MAD (128 atoms): 98 s on 16 vCPUs (AMD EPYC).", "r²SCAN+rVV10 relaxation of a slab, 5 runs (56 to 128 atoms): 56 to 452 s each on 16 vCPUs (AMD EPYC, Intel Xeon)."]}